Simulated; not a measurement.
{"property": "formation energy and charge levels of a defect in a 2D semiconductor or insulator", "host": "monolayer InSe (GaSe type)", "formula": "InSe", "defect": "an adatom of Mn", "symbol": "Mn_ad", "series": ["Adatoms on monolayer InSe, with what is put in changing", "Monolayers with Mn as an adatom, with the host changing"], "method": "Plane-wave PAW DFT in our DFT code, on a free-standing monolayer that repeats only in its plane, with no symmetry and no vibrations. r²SCAN+rVV10 made 130 rough relaxations in a cell of 36 sites at one k-point, from different sites, remade bonds, random moves and net spins, and from the lowest neutral shapes among 120 relaxations in a learned potential. The search had no starts from the learned potential PET-MAD. In 3,051 other cases its starts gave a neutral form over 0.1 eV (4% of a typical gap) below the other first starts' in 1.0%, and such a form of another defect in 2.4%. That test covered only neutral states. r²SCAN+rVV10 relaxed the lowest few at each charge in the main cell of 144 sites at Γ, and HSE06, which has no dispersion here, relaxed the lowest few of those, and each charge's shape at the next. r²SCAN+rVV10 also tried HSE06's lowest. rev-vdW-DF2 relaxed only r²SCAN+rVV10's lowest, or failing that HSE06's. Each of these three functionals has its own lattice, which is held. Forces were brought under 0.025 eV/Å. The charges from −2 to +2 were tried. The screened hybrid is a single point on HSE06's structure. It is r²SCAN with a share of exact exchange that follows the sheet's calculated screening, from 14% at short range to 100% at long range. Spin–orbit coupling is only in the values that name it, which are single points with any moment along the normal. Each listed charge's lowest state in the main cell was tested by our DFT code's search for lower electronic states. A charged cell is corrected to a lone defect by our own form of the dielectric-slab correction (after Komsa and others, Phys. Rev. X 4, 031044), with r²SCAN+rVV10's static polarisabilities and the far atoms' potentials.", "lab_check_and_known_error": "This kind missed its lab check for levels, sites and ionisation energies, and passed it for the type of doping. The levels were measured by tunnelling in Mo and W dichalcogenides on substrates, while these sheets are free, and are themselves uncertain by 0.1 to 0.35 eV. With spin–orbit shifts added, HSE06's one-electron levels missed 21 measured depths by 0.30 eV on average (14% of the gap, against a mark of 10%), mostly by being shallower, and ordered 87% of clearly different pairs rightly. Its charge transition levels missed 12 by 0.29 eV (15%), the screened hybrid's by 0.27 (14%), and both ordered only 55% rightly. HSE06 had the measured type of doping in 24 of 26 cases, and the site, shape or spin in 10 of 14, some of them measured on thicker crystals, and two hosts' ionisation energies missed by 3% on average. Before doubtful measurements were set aside those were 25 of 29, 10 of 15 and, for three hosts, 6%. No formation energy was checked against a measurement. In r²SCAN+rVV10, and mostly in Mo and W dichalcogenides, a cell about twice as large moved formation energies and levels by 0.02 eV on average (under 1% of the mean energy or gap), though a shallow carrier's can move by 0.2. In that functional VASP repeated 49 formation energies to 0.02 eV on average (0.7% of their mean size), and 99 levels to under 0.01 eV (0.3% of the gap). In 59 cases from across this kind, a search with three times the starts found an HSE06 state that was over 0.1 eV lower (4% of a typical gap) at 10 of 195 charges, by up to 0.85 eV, though at none in a Mo or W dichalcogenide.", "definitions": "A defect counts as named while its guests stay near their sites and no other atom leaves its own by most of a bond. Other defects of the same atoms, such as swaps, weren't searched in full. Charge transition levels are thermodynamic, between the lowest shapes and spins found at each charge, and include the weakly screened energy of charging a sheet in vacuum. Of the band gaps, only the screened hybrid's and G₀W₀'s have that energy too, so a level just beyond another method's edge (a negative depth) can be inside a free sheet's gap. The screened hybrid's depths can be a few tenths of an eV too large, as its gap is mostly wider than G₀W₀'s and lacks spin–orbit coupling. A substrate or a dielectric would narrow the gap, and make donors and acceptors shallower. A carrier spreads over the cell if its mean weight on the outer half of the atoms is over 60% of that on all. A charge that is only such a carrier isn't counted, and a method that doesn't hold a charge has no value for its levels. A defect that is positive at mid-gap acts as a donor, and one that is negative as an acceptor, while a neutral one may still be a deep trap. There two charges are given where a level lies within 0.1 eV, and a neutral defect's spread carrier counts as given up. The screening length is 2π times the in-plane polarisability. One-electron levels are Kohn–Sham eigenvalues above that method's valence band, aligned by the far atoms with no charge correction. They're among the ten bands on either side of the last filled one, less those that spread over the cell. Without spin or spin–orbit coupling each holds two electrons. HSE06's solid reservoirs have r²SCAN+rVV10's cells, which are scaled to its own minimum unless they hold layers, chains or molecules. In a limit that is rich in one of the host's elements, the monolayer sets the other's, and no further compound is considered. A method in which the monolayer is unstable against its elements has no such limits. Heights count from the bent sheet, and nearest atoms are in Å from the defect's middle, with z along the normal. Moments are Hirshfeld's. A small v is a vacancy.", "notes": ["The functionals differ over magnetic metals, and HSE06 suits them least, so formation energies from metallic Mn are less sure, though the levels don't rest on that. In HSE06, r²SCAN+rVV10 and rev-vdW-DF2 that metal has 4.0, 2.8 and 0.5 μB, and a cohesion of 2.3, 3.3 and 4.0 eV an atom.", "In HSE06 and r²SCAN+rVV10 neutral Mn_ad is metastable, since the same atoms are lower as another defect, which is described at the end. No barrier between them was calculated, and no other neutral value is of that form.", "Mn_ad(+1) is counted, in r²SCAN+rVV10 and the runs that start from it, with a net spin of 4 μB and another shape. There: One Mn lies 0.42 Å beyond the sheet's outer plane of atoms, in a hollow, with 3 Se at 2.40, 2.42 and 2.63 Å and 3 In at 2.63, 3.19 and 3.22 Å. Of the host's atoms, these have drawn apart: In–Se from 2.64 to 3.22 Å.", "At the charge -1 the atoms ended as another defect than HSE06's, or didn't settle, in rev-vdW-DF2, so those values are left out.", "At the charge -2, HSE06 didn't hold a further electron at the defect.", "In HSE06 the charge -1 is stable over less than 0.15 eV, which is within the method's error."], "host_values": {"lattice_constants_Å": {"HSE06": [4.039], "r²SCAN+rVV10": [4.007], "rev-vdW-DF2": [4.049]}, "bonds_in_HSE06_Å": {"In–Se": [2.65], "In–In": [2.8]}, "band_gap_eV": {"HSE06": 2.27, "screened hybrid": 3.18, "r²SCAN+rVV10": 2.07, "rev-vdW-DF2": 1.46, "r²SCAN+rVV10 with spin–orbit coupling": 2.05, "G₀W₀ from r²SCAN, on HSE06's structure": 3.02}, "valence_band_from_the_vacuum_eV": {"HSE06": -6.43, "screened hybrid": -6.95, "r²SCAN+rVV10": -6.27, "rev-vdW-DF2": -6.16, "r²SCAN+rVV10 with spin–orbit coupling": -6.24}, "static_screening_length_in_r²SCAN+rVV10_Å": 40.1, "carriers_trapped_by_the_perfect_sheet": {"about": "In the same cells and methods, the sheet with no defect was searched for a pair of holes or of electrons that traps itself, from joined atoms and broken bonds, and in HSE06 for a single carrier, from a few distortions. A positive depth means that they are lower trapped than in the band, and a negative one that the state is metastable. No barrier to trapping was calculated, and none of this was checked against a measurement.", "states": [{"carriers": "a hole", "structure_in_HSE06": "No bond is made or broken. The largest moment is 0.09 μB, on Se.", "transition": "(+1/0)", "above_the_valence_band_eV": {"HSE06": -0.24, "screened hybrid": 0.2}}, {"carriers": "two holes", "structure_in_HSE06": "One In lies 1.09 Å outwards from a site of In, with 3 Se at 2.52 Å. One In lies 1.09 Å outwards from a site of In, with 3 Se at 2.52 Å. Those two sites are 2.80 Å apart, one above the other.", "transition": "(+2/0)", "above_the_valence_band_eV": {"HSE06": -0.41, "screened hybrid": -0.05, "r²SCAN+rVV10": -0.74}}]}, "formation_energy_eV_per_formula_unit": {"HSE06": -1.29, "r²SCAN+rVV10": -1.2, "rev-vdW-DF2": -0.89}}, "formation_energy_when_neutral_eV": {"caution": "Some of these results are doubtful; see the notes after them.", "from α-Mn": {"HSE06": 1.6, "r²SCAN+rVV10": 2.01, "rev-vdW-DF2": 2.54}, "notes_on_the_results": {"caution": ["At the charge 0 the same atoms were 0.3 eV lower as another defect, in HSE06, which isn't counted."]}}, "energy_released_as_the_free_neutral_atom_joins_the_sheet_eV": {"HSE06": 0.65, "r²SCAN+rVV10": 1.32, "rev-vdW-DF2": 1.47}, "charge_with_the_Fermi_level_at_mid_gap": {"HSE06": "+1", "screened hybrid": "+1", "r²SCAN+rVV10": "+1"}, "charges_stable_within_the_gap": {"HSE06": [2, 1, 0, -1], "screened hybrid": [2, 1, 0, -1]}, "charge_transition_levels": [{"transition": "(+2/+1)", "caution": "Some of these results are doubtful; see the notes after them.", "from_the_vacuum_eV": {"HSE06": -5.82, "screened hybrid": -5.95, "r²SCAN+rVV10": -5.92, "rev-vdW-DF2": -6.18, "r²SCAN+rVV10 with spin–orbit coupling": -5.92}, "above_the_valence_band_eV": {"HSE06": 0.62, "screened hybrid": 0.99, "r²SCAN+rVV10": 0.35, "rev-vdW-DF2": -0.02, "r²SCAN+rVV10 with spin–orbit coupling": 0.32}, "below_the_conduction_band_eV": {"HSE06": 1.65, "screened hybrid": 2.19, "r²SCAN+rVV10": 1.72, "rev-vdW-DF2": 1.48, "r²SCAN+rVV10 with spin–orbit coupling": 1.73}, "notes_on_the_results": {"caution": ["At the charge +1, r²SCAN+rVV10 has another shape or spin than HSE06, and rev-vdW-DF2 starts from that."]}}, {"transition": "(+1/0)", "caution": "Some of these results are doubtful; see the notes after them.", "from_the_vacuum_eV": {"HSE06": -4.84, "screened hybrid": -4.81, "r²SCAN+rVV10": -4.95, "rev-vdW-DF2": -5.06, "r²SCAN+rVV10 with spin–orbit coupling": -4.94}, "above_the_valence_band_eV": {"HSE06": 1.6, "screened hybrid": 2.13, "r²SCAN+rVV10": 1.32, "rev-vdW-DF2": 1.1, "r²SCAN+rVV10 with spin–orbit coupling": 1.3}, "below_the_conduction_band_eV": {"HSE06": 0.67, "screened hybrid": 1.05, "r²SCAN+rVV10": 0.75, "rev-vdW-DF2": 0.36, "r²SCAN+rVV10 with spin–orbit coupling": 0.75}, "notes_on_the_results": {"caution": ["At the charge +1, r²SCAN+rVV10 has another shape or spin than HSE06, and rev-vdW-DF2 starts from that. At the charge 0 the same atoms were 0.3 eV lower as another defect, in HSE06, which isn't counted."]}}, {"transition": "(0/-1)", "caution": "Some of these results are doubtful; see the notes after them.", "from_the_vacuum_eV": {"HSE06": -4.21, "screened hybrid": -4.32, "r²SCAN+rVV10": -4.33, "r²SCAN+rVV10 with spin–orbit coupling": -4.33}, "above_the_valence_band_eV": {"HSE06": 2.22, "screened hybrid": 2.63, "r²SCAN+rVV10": 1.94, "r²SCAN+rVV10 with spin–orbit coupling": 1.91}, "below_the_conduction_band_eV": {"HSE06": 0.05, "screened hybrid": 0.55, "r²SCAN+rVV10": 0.13, "r²SCAN+rVV10 with spin–orbit coupling": 0.14}, "notes_on_the_results": {"caution": ["At the charge 0 the same atoms were 0.3 eV lower as another defect, in HSE06, which isn't counted."]}}], "agreement_of_the_methods": "HSE06, r²SCAN+rVV10 and rev-vdW-DF2 agree on the sign of the formation energy from the elements, and span 0.94 eV, or 37% of the largest. HSE06, screened hybrid and r²SCAN+rVV10 agree on its charge at mid-gap. From the vacuum, the 4 functionals' (+2/+1) levels span 0.36 eV, or 16% of HSE06's gap. From the vacuum, the 4 functionals' (+1/0) levels span 0.25 eV, or 11% of HSE06's gap. From the vacuum, the 3 functionals' (0/-1) levels span 0.12 eV, or 5% of HSE06's gap.", "states": [{"charge": 2, "method": "HSE06", "net_spin_μB": 5, "structure": "One Mn lies 1.05 Å beyond the sheet's outer plane of atoms, in a hollow, with 3 Se at 2.51 Å.", "largest_moments_μB": ["Mn 4.66", "Se 0.07", "Se 0.07", "Se 0.07"], "Bader_charges_e": ["Mn +1.18"], "one_electron_levels_in_the_gap_eV": {"HSE06": ["1.89: up, empty, 37% on Se, 36% on In, 27% on Mn"], "r²SCAN+rVV10 with spin–orbit coupling": ["1.58: empty", "1.83: empty", "1.88 (×2): empty", "1.93: empty", "1.96: empty"]}, "charge_correction_eV": 2.84, "nearest_atoms": ["Mn 0.00 0.00 3.57", "Se 1.97 1.14 2.51", "Se -1.97 1.14 2.51", "Se 0.00 -2.28 2.51", "In -2.13 -1.23 1.18", "In 2.13 -1.23 1.18", "In 0.00 2.46 1.18"]}, {"charge": 1, "method": "HSE06", "net_spin_μB": 6, "structure": "One Mn lies 1.57 Å beyond the sheet's outer plane of atoms, in a hollow, with 3 Se at 2.77 (×2) and 2.79 Å.", "largest_moments_μB": ["Mn 5.44", "Se 0.07", "Se 0.07", "Se 0.07"], "Bader_charges_e": ["Mn +0.81"], "one_electron_levels_in_the_gap_eV": {"HSE06": ["1.13: up, filled, 52% on Mn, 28% on Se, 20% on In"], "r²SCAN+rVV10 with spin–orbit coupling": ["0.51: filled"]}, "charge_correction_eV": 0.73, "nearest_atoms": ["Mn 0.00 0.00 4.16", "Se -1.98 1.13 2.58", "Se 1.99 1.13 2.58", "Se 0.01 -2.30 2.59", "In 0.01 2.38 1.28", "In -2.07 -1.21 1.28", "In 2.08 -1.21 1.28"], "next_states_found": [{"higher_by_eV": {"HSE06": 0.07}, "net_spin_μB": 6, "structure": "One Mn lies 1.75 Å beyond the sheet's outer plane of atoms, in line with a site of In along the normal, with 3 Se at 2.84 Å and 1 In at 3.25 Å."}, {"higher_by_eV": {"HSE06": 0.14}, "net_spin_μB": 4, "structure": "One Mn lies 0.49 Å beyond the sheet's outer plane of atoms, in a hollow, with 3 Se at 2.44 (×2) and 2.69 Å and 3 In at 2.66, 3.27 and 3.31 Å. Of the host's atoms, these have drawn apart: In–Se from 2.65 to 3.10 Å and In–Se from 2.65 to 3.27 Å."}]}, {"charge": 0, "method": "HSE06", "net_spin_μB": 5, "structure": "One Mn lies 0.70 Å beyond the sheet's outer plane of atoms, in a hollow, with 3 Se at 2.49, 2.55 and 2.60 Å and 1 In at 2.68 Å. Of the host's atoms, these have drawn apart: In–Se from 2.65 to 3.10 Å, In–Se from 2.65 to 3.33 Å and In–Se from 2.65 to 3.78 Å. The sheet bends by 0.3 Å across the cell.", "largest_moments_μB": ["Mn 4.51", "In 0.06"], "Bader_charges_e": ["Mn +1.03"], "one_electron_levels_in_the_gap_eV": {"HSE06": ["1.22: up, filled, 55% on In, 39% on Se, 6% on Mn", "0.73: down, filled, 45% on In, 37% on Se, 18% on Mn"], "r²SCAN+rVV10 with spin–orbit coupling": ["0.63: filled", "1.19: filled"]}, "nearest_atoms": ["Mn 0.00 0.00 3.24", "Se -2.02 -1.45 3.38", "Se 0.45 2.48 2.87", "Se 2.19 -1.06 2.33", "In -0.05 0.14 0.56", "In -3.51 -0.11 1.61"], "next_states_found": [{"higher_by_eV": {"HSE06": 0.1}, "net_spin_μB": 5, "structure": "One Se lies 0.75 Å outwards and 0.80 Å sideways from a site of Se, with 1 Mn at 2.47 Å and 2 In at 2.68 Å. From it, that site's other neighbours are 1 In at 3.78 Å. One Mn lies 0.57 Å beyond the sheet's outer plane of atoms, with 3 Se at 2.47, 2.51 and 2.82 Å and 2 In at 2.72 and 3.16 Å. Of the host's atoms, these have drawn apart: In–Se from 2.65 to 3.20 Å. The sheet bends by 0.2 Å across the cell."}, {"higher_by_eV": {"HSE06": 0.15}, "net_spin_μB": 3, "structure": "One In lies 0.80 Å inwards and 0.94 Å sideways from a site of In, with 1 Mn at 2.65 Å, 3 In at 2.76, 3.34 and 3.36 Å and 1 Se at 2.96 Å. From it, that site's other neighbours are 2 Se at 3.36 and 4.30 Å. One Mn lies 1.61 Å outwards and 0.21 Å sideways from a site of In, with 3 Se at 2.48, 2.51 and 2.60 Å and 1 In at 2.65 Å. Its moments are opposed (a broken-symmetry state), so this isn't a true gap between multiplets."}]}, {"charge": -1, "method": "HSE06", "net_spin_μB": 4, "structure": "One In lies 1.07 Å inwards and 1.30 Å sideways from a site of In, with 1 Mn at 2.74 Å and 5 In at 2.76, 3.22, 3.24, 3.31 and 3.39 Å. From it, that site's other neighbours are 3 Se at 3.15, 3.68 and 4.51 Å. One Mn lies 1.37 Å outwards and 0.21 Å sideways from a site of In, with 3 Se at 2.50, 2.52 and 2.59 Å and 1 In at 2.74 Å. The sheet bends by 0.1 Å across the cell.", "largest_moments_μB": ["Mn 4.36", "In -0.21", "Se -0.07", "In -0.05"], "Bader_charges_e": ["In +0.06", "Mn +0.96"], "one_electron_levels_in_the_gap_eV": {"HSE06": ["0.04 (×2): up, filled, 66% on Se, 34% on In", "1.33: up, filled, 59% on In, 40% on Se", "0.02 (×2): down, filled, 66% on Se, 34% on In", "1.12: down, filled, 51% on In, 42% on Se, 6% on Mn", "1.64: down, filled, 52% on In, 28% on Se, 20% on Mn"], "r²SCAN+rVV10 with spin–orbit coupling": ["0.02 (×4): filled", "0.05: filled", "0.13: filled", "1.05: filled", "1.24: filled", "1.47: filled"]}, "charge_correction_eV": 0.66, "nearest_atoms": ["In 0.69 0.52 0.30", "Mn -0.27 -0.34 2.71", "Se 1.89 -1.54 3.11", "Se -2.55 -1.42 2.78", "Se -0.40 2.25 2.69", "In -0.83 -0.10 -1.91", "In 1.50 3.13 -1.40", "In 3.60 -0.23 1.52", "In 1.64 3.48 1.42", "In 3.57 -0.23 -1.32", "Se 1.61 -1.35 -2.69", "In -4.34 -0.21 1.29", "In -2.41 -3.60 1.34", "In -2.37 3.28 1.27", "In 1.63 -3.61 1.50", "Se -0.44 2.39 -3.07"], "next_states_found": [{"higher_by_eV": {"HSE06": 0.07}, "net_spin_μB": 4, "structure": "One Se lies 1.16 Å outwards and 0.64 Å sideways from a site of Se, with 1 Mn at 2.35 Å and 1 In at 2.61 Å. From it, that site's other neighbours are 2 In at 3.34 and 3.68 Å. One Mn lies 0.71 Å beyond the sheet's outer plane of atoms, bridging two atoms, with 2 Se at 2.35 and 2.42 Å and 2 In at 2.78 and 3.36 Å. Of the host's atoms, these have drawn together: In–In from 4.04 to 2.85 Å. Of the host's atoms, these have drawn apart: In–Se from 2.65 to 4.21 Å. The sheet bends by 0.2 Å across the cell."}, {"higher_by_eV": {"HSE06": 0.32}, "net_spin_μB": 6, "structure": "One Mn lies 0.56 Å beyond the sheet's outer plane of atoms, with 3 Se at 2.50, 2.53 and 2.71 Å and 1 In at 2.70 Å. Of the host's atoms, these have drawn together: In–In from 4.04 to 3.22 Å. Of the host's atoms, these have drawn apart: In–Se from 2.65 to 3.70 Å and In–Se from 2.65 to 4.01 Å. The sheet bends by 0.2 Å across the cell."}]}], "lowest_neutral_shapes_of_the_search": [{"method": "r²SCAN+rVV10, roughly, in the small cell", "above_the_lowest_eV": 0.0, "net_spin_μB": 5, "structure": "One Mn lies 0.68 Å beyond the sheet's outer plane of atoms, in a hollow, with 3 Se at 2.46, 2.53 and 2.56 Å and 1 In at 2.63 Å. Of the host's atoms, these have drawn apart: In–Se from 2.64 to 3.12 Å, In–Se from 2.64 to 3.20 Å and In–Se from 2.64 to 3.77 Å. The sheet bends by 0.1 Å across the cell."}, {"method": "r²SCAN+rVV10, roughly, in the small cell", "above_the_lowest_eV": 0.03, "net_spin_μB": 5, "structure": "One Mn lies 0.67 Å beyond the sheet's outer plane of atoms, in a hollow, with 3 Se at 2.49 (×2) and 2.59 Å and 1 In at 2.63 Å. Of the host's atoms, these have drawn apart: In–Se from 2.64 to 3.51 Å and In–Se from 2.64 to 3.62 Å. The sheet bends by 0.2 Å across the cell."}, {"method": "r²SCAN+rVV10, roughly, in the small cell", "above_the_lowest_eV": 0.11, "net_spin_μB": 5, "structure": "One Mn lies 0.59 Å beyond the sheet's outer plane of atoms, in a hollow, with 3 Se at 2.45, 2.48 and 2.78 Å and 3 In at 2.68, 3.16 and 3.37 Å. Of the host's atoms, these have drawn apart: In–Se from 2.64 to 3.27 Å and In–Se from 2.64 to 3.64 Å."}, {"method": "r²SCAN+rVV10, roughly, in the small cell", "above_the_lowest_eV": 0.11, "net_spin_μB": 3, "structure": "One In lies 0.81 Å inwards and 0.92 Å sideways from a site of In, with 1 Mn at 2.60 Å, 3 In at 2.75, 3.32 and 3.35 Å and 1 Se at 2.96 Å. From it, that site's other neighbours are 2 Se at 3.40 and 4.22 Å. One Mn lies 1.57 Å outwards and 0.22 Å sideways from a site of In, with 3 Se at 2.45, 2.47 and 2.55 Å and 1 In at 2.60 Å."}], "the_same_neutral_atoms_as_another_defect": {"lower_by_eV": {"HSE06": 0.32, "r²SCAN+rVV10": 0.34}, "method": "HSE06", "net_spin_μB": 5, "structure": "One In lies 0.20 Å from the sheet's middle plane, with 1 Mn at 2.81 Å and 5 In at 2.84, 3.05 (×2) and 3.12 (×2) Å. One Mn lies 0.46 Å outwards and 0.30 Å sideways from a site of In, with 3 Se at 2.47 and 2.60 (×2) Å and 2 In at 2.81 and 3.11 Å."}, "run_times": ["r²SCAN+rVV10 single point in our DFT code (36 atoms): 12 s on 4 vCPUs (AMD EPYC).", "r²SCAN+rVV10 rough relaxations of the search, up to eight in turn, in our DFT code, 24 runs (37 atoms): 143 to 5,834 s each on 4 vCPUs (AMD EPYC 9755).", "relaxations with a learned potential, and not DFT (37 atoms): 5 s on one shared H100.", "r²SCAN+rVV10 single point in our DFT code, 6 runs (144 to 145 atoms): 79 to 411 s each on 16 vCPUs (AMD EPYC, AMD EPYC 9755).", "r²SCAN+rVV10 relaxation in our DFT code, 19 runs (145 atoms): 571 to 1,814 s each on 16 vCPUs (AMD EPYC 9755).", "HSE06 single point in our DFT code (144 atoms): 15 s on one H200.", "HSE06 relaxation in our DFT code, 21 runs (145 atoms): 22 to 49 s each on one H100.", "r²SCAN+rVV10 relaxation in our DFT code, in which at least one calculation stopped for want of memory (145 atoms): 2,617 s on 16 vCPUs (AMD EPYC 9755).", "r²SCAN+rVV10 relaxation in our DFT code (145 atoms): 48 s on one H100.", "r²SCAN+rVV10 search for a lower electronic state in our DFT code, 7 runs (145 atoms): 1,065 to 1,226 s each on 16 vCPUs (AMD EPYC 9755).", "HSE06 search for a lower electronic state in our DFT code, 7 runs (145 atoms): 60 to 69 s each on one H100.", "screened hybrid single point in our DFT code (144 atoms): 53 s on one H200.", "screened hybrid single point with a search for a lower electronic state in our DFT code, 4 runs (145 atoms): 164 to 210 s each on one H100.", "rev-vdW-DF2 single point in our DFT code (144 atoms): 48 s on 16 vCPUs (AMD EPYC).", "rev-vdW-DF2 relaxation with a search for a lower electronic state in our DFT code, 4 runs (145 atoms): 698 to 1,489 s each on 16 vCPUs (AMD EPYC 9755).", "r²SCAN+rVV10 spin–orbit single point in our DFT code (144 atoms): 18 s on one H200.", "r²SCAN+rVV10 spin–orbit single point with a search for a lower electronic state in our DFT code, 4 runs (145 atoms): 58 to 80 s each on one H100."]}